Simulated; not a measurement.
{"formula": "Ag2NiPdF6", "space_group": "P-1", "property": "magnetic ordering temperature, exchange couplings and magnons", "method": {"name": "r²SCAN+U (U = 2.4 eV on Ni) fit to collinear orders' energies, with a classical Monte Carlo", "program": "The DFT code and UppASD 6.0.2", "known_error": "On oxides and fluorides with a U it was mostly too low, and came within a quarter of the measured ordering temperature for 7 of 9 in our first test but only 1 of 11 in a second, where it gave 0.1 to 2 times the measured one, and it was far too high for a ferromagnetic iodide."}, "notes": ["These values belong to the calculated collinear order, which may well not be the real one, and another order would have others.", "The couplings are from the energies of collinear orders, with the relaxed crystal held. 25 runs were made, in cells of up to 40 atoms. The k-meshes have 18 to 36 points.", "The model leaves out anisotropy, which can hold a collinear order against a small gain.", "The Curie–Weiss temperature is much rougher than an ordering temperature, and can have the wrong sign where couplings compete.", "A coupling's neighbours are the number of such pairs that an atom of its first site has, on average.", "With the same couplings, quantum spins S would have mean-field and Curie–Weiss temperatures (S + 1)/S times as large as these classical ones.", "With a U the couplings and magnons may still be too strong. Classical spins order too low, which can hide that in the temperature.", "An element's sites are numbered as they come in the structure.", "The remaining notes are on the crystal's structure and ground state.", "In our tests on five chlorides and bromides, the gap in r²SCAN with a U was up to 1.5 eV too narrow. We have tested no fluoride, whose gap may be several eV too narrow.", "r²SCAN+U can choose the wrong magnetic order, or give one to a crystal that really has none."], "caution": "Some of these results are doubtful; see the notes after them.", "structure": {"cell": {"a": 5.947, "b": 6.511, "c": 7.319, "alpha": 85.77, "beta": 83.37, "gamma": 72.38}, "sites": [["Ag", "2i", 0.0125, 0.5504, 0.2374], ["Ag", "2i", 0.4332, 0.0872, 0.246], ["Ni", "1a", 0, 0, 0], ["Ni", "1h", 0.5, 0.5, 0.5], ["Pd", "1b", 0, 0, 0.5], ["Pd", "1e", 0.5, 0.5, 0], ["F", "2i", 0.1166, 0.2407, 0.0397], ["F", "2i", 0.1255, 0.0335, 0.7324], ["F", "2i", 0.2542, 0.3677, 0.4625], ["F", "2i", 0.309, 0.7963, 0.4224], ["F", "2i", 0.3364, 0.8114, 0.042], ["F", "2i", 0.3613, 0.5436, 0.7631]], "relaxed_in": "r²SCAN+U (U = 2.4 eV on Ni)", "starting_structure": "a calculated one from the Alexandria database"}, "values": {"curie_temperature_K": null, "mean_field_temperature_K": null, "curie_weiss_temperature_K": 8.4, "model_keeps_the_order": false, "magnon_bandwidth_meV": null, "mean_spins_with_what_they_induce_μB": {"Ni1": 2.0, "Ni2": 2.0}, "chief_couplings": [{"pair": "Ni1–Ni2", "distance_Å": 5.12, "neighbours": 2, "J_meV": 0.09}, {"pair": "Ni1–Ni2", "distance_Å": 5.27, "neighbours": 2, "J_meV": 0.1}, {"pair": "Ni1–Ni2", "distance_Å": 5.87, "neighbours": 2, "J_meV": -0.07}, {"pair": "Ni1–Ni2", "distance_Å": 6.55, "neighbours": 2, "J_meV": 0.01}, {"pair": "Ni1–Ni1", "distance_Å": 5.95, "neighbours": 2, "J_meV": -0.01}, {"pair": "Ni1–Ni1", "distance_Å": 6.51, "neighbours": 2, "J_meV": 0.01}, {"pair": "Ni1–Ni1", "distance_Å": 7.32, "neighbours": 2, "J_meV": 0.38}, {"pair": "Ni1–Ni1", "distance_Å": 7.37, "neighbours": 2, "J_meV": 0.39}, {"pair": "Ni2–Ni2", "distance_Å": 6.51, "neighbours": 2, "J_meV": -0.07}, {"pair": "Ni2–Ni2", "distance_Å": 7.32, "neighbours": 2, "J_meV": 0.6}, {"pair": "Ni2–Ni2", "distance_Å": 7.37, "neighbours": 2, "J_meV": 0.61}]}, "ground_state": {"method": "r²SCAN+U", "program": "dft", "energy_above_hull_meV_per_atom": 30, "magnetic_order": "ferromagnetic", "kind_of_order_is_decided_in_this_method": false}, "notes_on_the_results": {"notes": ["They are fitted to E = −Σ J e·e over pairs of unit vectors, so a positive J favours parallel spins. There are 14 couplings, out to 8.9 Å, which take in those of longer bonds. Of the couplings, 3 are too small to tell from none, and taken as none. The fit misses the energies by 0.00 meV per spin, where those energies span 2.4 meV per spin. One of the orders lies 0.19 meV per spin below the calculated order.", "All of one atom's couplings add up to: Ni1 +1.80, Ni2 +2.56 meV.", "Cooled in UppASD, the model ends in another collinear order, 0.19 meV per spin below this order. That gain is 14.6% of the cooled state's energy. In that state the Ni1–Ni2 pairs at 5.87 Å that are parallel in this order have a mean cosine of −1.00, and the Ni2–Ni2 pairs at 6.51 Å that are parallel in this order have a mean cosine of −1.00.", "In a classical Monte Carlo (UppASD) the cooled state orders at 7.5 K, against 11 K in mean field. Since that state isn't the collinear order that was calculated, neither of its temperatures is given as a value.", "The remaining notes are on the crystal's structure and ground state.", "The magnetic order is undecided, since the lowest states are too close to rank with confidence."]}, "run_times": {"this_property": ["r²SCAN+U single point, 25 runs (spin-polarised): from 8 s (20 atoms, 36 k-points) to 56 s (40 atoms, 3×3×3 k-mesh) on 16 vCPUs (AMD EPYC), summing to 12 min.", "UppASD, classical Heisenberg Monte Carlo temperature scan with the model's ground state (2 spins and 15 couplings per cell, supercells of some thousands of spins): 22 s on 16 vCPUs (Intel Xeon).", "Together these used 3.3 vCPU-hours."]}}